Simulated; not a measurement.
{"formula": "Y6GaSe2S3", "space_group": "C2/m", "property": "optical response and colour of a metal", "method": {"name": "r²SCAN", "program": "dft", "known_error": "In our tests on 21 metals, its reflectance near 633 nm missed the measured one by 4 percentage points in the median, but by 19 to 28 in copper, TiN and AuAl₂, and in an earlier test by 38 in VN."}, "notes": ["The spectrum is that of independent particles, without local fields or spin–orbit coupling. The free electrons' damping isn't calculated, but taken as 0.1 eV. The transitions between bands are smeared by 0.1 eV, and their lifetimes, which would smooth peaks and dips, are left out.", "A reflectance is a flat surface's at normal incidence, and the colour is that of its mirror reflection in daylight. They and ε are means over polarisations. The film is free-standing and has that mean ε, and the sunlight is AM1.5G. The sphere is far smaller than the wavelength, and a value for a range is a mean over photon energy.", "The lowest plasmon is taken as the first energy at which ε₁ rises through zero with an ε₂ under 2, or under 5 if that zero is sharp. The strongest peak of energy loss can lie far higher. Over 8 eV ε₁ often grazes zero, so the plasmon can be many eV wide, and another zero could have counted. Its energy hasn't been tested against measurement."], "structure": {"cell": {"a": 6.991, "b": 12.072, "c": 6.927, "beta": 109.63}, "sites": [["Y", "4i", 0.236, 0, 0.7424], ["Y", "8j", 0.247, 0.1613, 0.2571], ["Ga", "2a", 0, 0, 0], ["Se", "4g", 0, 0.3339, 0], ["S", "2d", 0, 0.5, 0.5], ["S", "4h", 0, 0.1703, 0.5]], "relaxed_in": "r²SCAN", "starting_structure": "a calculated one from the Alexandria database"}, "values": {"unscreened_plasma_energy_of_free_electrons_eV": 4.04, "least_unscreened_plasma_energy_over_polarisations_eV": 3.9, "polarisation_of_plasmon_and_onset": "none, as they are those of the mean ε", "lowest_plasmon_eV": 16.99, "interband_onset_eV": null, "reflectance_percent": {"450 nm": 32, "550 nm": 33, "633 nm": 38, "650 nm": 38}, "permittivity_at_633_nm": {"ε1": 0.2, "ε2": 7.9}, "interband_ε2": {"0.5 eV": 31, "0.75 eV": 11, "1 eV": 7.1, "1.25 eV": 8.1, "1.5 eV": 9.9, "2 eV": 7.5, "3 eV": 5.7, "5 eV": 5.2}, "colour_CIELAB": {"L*": 65, "a*": 3, "b*": 2, "C*": 4}, "sunlight_absorbed_by_an_opaque_piece_percent": 54, "daylight_through_a_10_nm_film_percent": 51, "width_of_hyperbolic_range_eV": 0.0, "absorption_of_a_small_sphere_in_water_um2_per_um3": {"400 to 700 nm": 26, "700 to 1350 nm": 14}, "mean_interband_ε2_from_800_to_2500_nm": 11}, "ground_state": {"method": "r²SCAN", "program": "dft", "energy_above_hull_meV_per_atom": 10, "magnetic_order": "none"}, "notes_on_the_results": {"notes": ["The free electrons' plasma energy is 4.04 eV (4.3 nearly perpendicular to the ab plane, 3.9 along b and 3.9 at 5° from a). The mean ε₁ first rises through zero at 1.82 eV, but with an ε₂ of 8.3 that is too damped to count as a plasmon. The lowest zero that is sharp, or has little loss, is the plasmon at 16.99 eV.", "Up to 8 eV, the mean ε₂ of the transitions between bands has a local peak of 10 at 1.4 eV. It is already over 1 at 0.3 eV, the lowest energy that is looked at, so no onset is given. A clear window, in which it stays under 1 just above the plasmon, is looked for only where the plasmon lies under 5 eV.", "At 633 nm, by axis, ε is −0.10 + 7.6i along b, 0.18 + 8.1i at 51° from a and 0.53 + 8.1i at 31° from c.", "Between 0.5 and 5 eV, a small sphere of it in water absorbs with its most prominent peak at 3.37 eV, where its cross-section for each volume is 40 μm² per μm³ and ε is 0.85 + 4.7i for the polarisation that absorbs most. The sphere's plasmon needs ε₁ near −3.5 and a small ε₂.", "From 1.73 eV to 1.98 eV, ε₁ is negative for one polarisation and positive for another, and that is the widest of several such stretches. But to count as hyperbolic it has to be larger in size than ε₂ in both, and no such range is 0.05 eV wide. Within that stretch it comes nearest at 1.79 eV, where ε is −0.44 + 8.3i along b and 0.43 + 8.5i at 3° from a."]}, "run_times": {"this_property": ["r²SCAN single point with independent-particle optics (12 atoms, 240 k-points, 120-point k-mesh for the optics, 174 bands, k·p interpolation between the k-points): 62 s on 16 vCPUs (AMD EPYC)."]}}